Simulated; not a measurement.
{"material": "amorphous Zr₅₀Hf₂₈Nb₂₂ oxide", "family": "amorphous high-κ oxides", "design": {"base": "Zr", "second": "Hf", "second_percent": 28, "third": "Nb", "third_percent": 22, "fourth": null, "fourth_percent": 0, "nitrogen": 0}, "nominal_atomic_percent": {"Hf": 9.0, "Nb": 7.07, "O": 67.85, "Zr": 16.08}, "method": "One cell of this glass, which learned potentials quenched from the melt and DFT then relaxed. One cell's values scatter about the glass's. Springs kept the hot anions from pairing. So fast a quench leaves more disorder than a real glass has, and the composition may really crystallise or unmix. VASP then calculated the cells in r²SCAN+rVV10 at one k-point, without spin. A cell counts as relaxed if no force is over 0.15 eV/Å. A learned potential proposes how the ions follow a strain or a field, and directions in which it slides are pinned. That can leave one cell's modulus a fifth too high. The moduli are Voigt's averages, an upper bound. Neighbours are counted within 1.32 times the cation's usual distance to its three nearest anions, and their means are over the cations. The mean bond length averages each kind of bond's median. The formation energy is from the elements' crystals and molecules, whose runs had their own cutoff and k-meshes, with no correction. The electrons' responses are plain r²SCAN's. The spectrum is of independent electrons on a finer mesh, with the empty bands raised by HSE06's shift. Tauc's line is fitted where α is 30,000 to 200,000 per cm, and no gap is given where it ends well below the cells' lowest transitions. The index is at 633 nm, from ε∞ in a finite field, with that spectrum's dispersion.", "check_against_measurements": {"summary": "Against measurements on dense films and bulk glasses of oxides and oxynitrides, this method's mean error, and its root-mean-square error in a change, were: density 1% low and 5% (45 cases); Young's modulus 18% low and 21% (29 cases); index 1% high and 3% (34 cases); dielectric constant κ 3% low and 37% (76 cases); Tauc gap 13% low and 23% (31 cases, and 1 with no value). Over amorphous materials of all sorts, they were 1% high and 2% for 50 bond lengths, and 1% high and 13% for 53 coordination numbers. No formation energy or thermal conductivity was compared.", "properties": {"density": {"bar": "met", "least_change_taken_as_resolved": "12%"}, "Young's modulus": {"bar": "missed, with an error in a change of 21% (23% among films), against a bar of 11% and 64% for predicting no change", "least_change_taken_as_resolved": "26%"}, "refractive index": {"bar": "missed, with an error in a change of 4.1% among films, against a bar of 3.5% and 19% for predicting no change", "least_change_taken_as_resolved": "7%"}, "dielectric constant κ": {"bar": "missed, with an error in a change of 37% (45% among films), against a bar of 15% and 90% for predicting no change", "least_change_taken_as_resolved": "57%"}, "Tauc gap": {"bar": "missed, with an error in a change of 23%, against a bar of 9% and 39% for predicting no change", "least_change_taken_as_resolved": "26%"}, "mean bond length": {"bar": "missed, with an error in a change of 2.7% among films, against a bar of 2% and 22% for predicting no change", "least_change_taken_as_resolved": "4%"}, "mean coordination number": {"bar": "missed, with an error in a change of 13% (15% among films), against a bar of 10% and 69% for predicting no change", "least_change_taken_as_resolved": "17%"}}}, "known_limit": "In the comparison with measurements, five of nine films with much La or Zr had a calculated κ of 1.6 to 1.8 times the measured one, though two of LaLuO₃ had a third too little. So a rise in κ that comes from adding either may not be real.", "atoms_in_the_cell": {"Hf": 9, "Nb": 6, "O": 65, "Zr": 16}, "density_g_per_cm3": 6.3, "youngs_modulus_gpa": 125.553, "mean_coordination": 6.194, "mean_bond_length_angstrom": 2.09, "formation_energy_ev_per_atom": -3.493, "static_dielectric_constant": 24.286, "refractive_index": 2.165, "tauc_gap_ev": 4.605, "bulk_modulus_gpa": 111.382, "shear_modulus_gpa": 47.843, "electronic_dielectric_constant": 4.511, "hse06_gap_between_levels_at_gamma_ev": 4.54, "failures": [], "structure_from_the_learned_potential": {"cubic_cell_side_angstrom": 10.73, "positions_angstrom": {"Hf": [[3.948, 9.964, 2.838], [0.244, 2.124, 7.965], [6.586, 7.327, 0.038], [2.395, 7.882, 5.384], [3.838, 6.594, 2.44], [2.921, 10.613, 7.931], [9.914, 1.262, 2.71], [9.343, 7.926, 9.547], [1.065, 10.487, 0.419]], "Nb": [[2.616, 2.147, 2.525], [1.911, 5.19, 10.071], [7.12, 4.858, 6.813], [3.494, 8.204, 10.105], [6.873, 1.599, 2.241], [9.737, 5.438, 1.711]], "O": [[2.081, 5.794, 6.418], [10.6, 4.333, 2.969], [9.111, 2.247, 8.925], [2.231, 9.628, 9.684], [5.688, 2.691, 9.903], [4.065, 8.879, 8.227], [8.039, 0.221, 2.717], [3.08, 8.13, 1.225], [3.534, 1.077, 3.82], [5.916, 2.516, 3.667], [9.88, 5.576, 5.431], [4.501, 0.754, 7.007], [8.495, 2.715, 3.034], [5.464, 10.279, 4.303], [5.454, 0.482, 1.659], [4.819, 6.863, 9.634], [7.829, 9.315, 0.231], [2.232, 1.83, 7.792], [10.479, 10.057, 3.244], [8.57, 6.959, 0.584], [3.183, 5.372, 0.887], [2.578, 6.409, 3.953], [7.777, 8.3, 3.332], [10.142, 0.633, 6.832], [3.763, 2.888, 1.373], [1.865, 9.742, 6.467], [7.556, 1.527, 0.331], [7.302, 7.58, 8.894], [7.342, 6.793, 5.629], [0.389, 0.798, 9.603], [8.512, 4.875, 8.033], [0.355, 8.003, 5.293], [10.393, 6.906, 8.288], [4.458, 7.733, 5.768], [9.822, 0.158, 0.966], [10.601, 3.448, 6.474], [9.232, 9.626, 8.545], [2.53, 9.196, 3.946], [10.603, 1.69, 4.488], [7.082, 0.298, 8.782], [2.237, 6.813, 9.337], [4.07, 0.876, 9.452], [4.972, 8.154, 3.012], [0.884, 1.833, 1.701], [6.462, 3.518, 1.476], [4.867, 5.267, 3.913], [6.624, 5.208, 10.069], [5.671, 6.012, 1.554], [5.216, 9.075, 10.684], [6.438, 3.31, 7.692], [10.647, 8.74, 0.222], [2.714, 0.171, 1.528], [0.567, 5.644, 0.544], [10.099, 7.279, 2.679], [8.977, 4.23, 0.505], [8.292, 5.568, 3.142], [6.525, 9.153, 6.628], [7.59, 4.016, 5.165], [2.396, 3.532, 3.827], [5.454, 5.676, 7.154], [8.997, 9.326, 5.515], [4.259, 3.201, 6.109], [7.177, 1.165, 5.845], [3.507, 4.074, 9.383], [0.822, 4.176, 8.826]], "Zr": [[9.223, 7.313, 4.575], [4.405, 2.613, 8.194], [4.95, 4.369, 0.239], [8.016, 10.499, 6.914], [0.214, 5.415, 7.158], [6.2, 8.382, 4.677], [9.645, 3.646, 4.62], [6.624, 4.52, 3.215], [5.287, 1.343, 5.265], [9.1, 8.966, 1.855], [5.772, 0.357, 10.299], [0.127, 10.16, 5.294], [3.312, 4.688, 5.133], [7.686, 3.54, 9.726], [5.562, 7.631, 7.64], [8.945, 0.407, 9.883]]}}, "structure_relaxed_by_dft": {"cubic_cell_side_angstrom": 10.712, "positions_angstrom": {"Hf": [[3.922, 9.952, 2.831], [0.25, 2.13, 7.945], [6.567, 7.292, 0.041], [2.377, 7.866, 5.388], [3.817, 6.585, 2.435], [2.918, 10.584, 7.924], [9.902, 1.251, 2.702], [9.318, 7.913, 9.53], [1.069, 10.469, 0.422]], "Nb": [[2.59, 2.167, 2.539], [1.915, 5.17, 10.039], [7.115, 4.842, 6.81], [3.484, 8.174, 10.08], [6.861, 1.6, 2.228], [9.741, 5.448, 1.707]], "O": [[2.067, 5.803, 6.419], [10.602, 4.335, 2.967], [9.111, 2.25, 8.914], [2.23, 9.614, 9.673], [5.673, 2.677, 9.904], [4.074, 8.863, 8.227], [8.026, 0.211, 2.698], [3.061, 8.137, 1.223], [3.518, 1.081, 3.819], [5.891, 2.521, 3.646], [9.831, 5.566, 5.431], [4.492, 0.742, 6.993], [8.484, 2.695, 3.049], [5.449, 10.264, 4.283], [5.442, 0.485, 1.658], [4.812, 6.834, 9.609], [7.812, 9.31, 0.208], [2.235, 1.817, 7.793], [10.45, 10.021, 3.223], [8.552, 6.961, 0.594], [3.174, 5.375, 0.874], [2.572, 6.406, 3.956], [7.75, 8.28, 3.321], [10.123, 0.64, 6.812], [3.756, 2.907, 1.393], [1.866, 9.709, 6.462], [7.557, 1.522, 0.334], [7.293, 7.558, 8.876], [7.305, 6.779, 5.637], [0.39, 0.786, 9.574], [8.525, 4.865, 8.019], [0.342, 7.981, 5.295], [10.388, 6.904, 8.28], [4.436, 7.71, 5.763], [9.811, 0.161, 0.958], [10.595, 3.436, 6.44], [9.216, 9.606, 8.521], [2.496, 9.194, 3.946], [10.643, 1.667, 4.463], [7.076, 0.315, 8.753], [2.233, 6.797, 9.303], [4.08, 0.849, 9.436], [4.949, 8.145, 2.995], [0.875, 1.844, 1.68], [6.478, 3.516, 1.475], [4.861, 5.284, 3.913], [6.616, 5.201, 10.05], [5.65, 6.002, 1.549], [5.211, 9.033, 10.688], [6.437, 3.298, 7.691], [10.623, 8.727, 0.216], [2.71, 0.194, 1.524], [0.564, 5.639, 0.527], [10.09, 7.269, 2.674], [8.958, 4.239, 0.513], [8.295, 5.544, 3.146], [6.506, 9.141, 6.609], [7.565, 4.003, 5.161], [2.415, 3.539, 3.85], [5.423, 5.638, 7.133], [8.976, 9.317, 5.487], [4.261, 3.188, 6.111], [7.166, 1.171, 5.813], [3.497, 4.063, 9.366], [0.81, 4.153, 8.804]], "Zr": [[9.206, 7.31, 4.563], [4.401, 2.589, 8.188], [4.941, 4.35, 0.245], [8.0, 10.483, 6.894], [0.19, 5.408, 7.152], [6.172, 8.371, 4.655], [9.632, 3.649, 4.606], [6.608, 4.517, 3.224], [5.267, 1.348, 5.251], [9.074, 8.964, 1.85], [5.78, 0.319, 10.284], [0.14, 10.154, 5.277], [3.33, 4.708, 5.162], [7.682, 3.528, 9.723], [5.562, 7.599, 7.613], [8.949, 0.408, 9.857]]}}, "run_times": ["melt and quench on the learned potential PET-MAD-S 1.6 (with VASP's single points, to correct its pressure), 6 runs (96 to 103 atoms): 4,986 to 11,513 s each on 4 vCPUs (AMD EPYC, Intel Xeon).", "r²SCAN+rVV10 relaxation in VASP, 6 runs (96 to 103 atoms): 248 to 915 s each on 16 vCPUs (AMD EPYC, Intel Xeon).", "r²SCAN response to a field in VASP, 4 runs (96 to 103 atoms): 1,126 to 2,189 s each on 16 vCPUs (AMD EPYC, Intel Xeon).", "r²SCAN+rVV10 force constants in VASP, 4 runs (96 to 103 atoms): 561 to 898 s each on 16 vCPUs (AMD EPYC).", "r²SCAN+rVV10 elastic constants in VASP, 6 runs (96 to 103 atoms): 604 to 1,525 s each on 16 vCPUs (AMD EPYC, Intel Xeon).", "HSE06 levels in VASP, 4 runs (96 to 103 atoms): 189 to 331 s each on 16 vCPUs (AMD EPYC, Intel Xeon).", "r²SCAN optical spectrum in VASP, 4 runs (96 to 103 atoms): 562 to 1,008 s each on 16 vCPUs (AMD EPYC, Intel Xeon).", "r²SCAN response to a field in VASP (again, by damped steps, as the Born charges had missed their sum rule) (103 atoms): 4,741 s on 16 vCPUs (AMD EPYC)."]}